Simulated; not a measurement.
{"formula": "MgTi2O2(PO4)2", "space_group": "P2_1/c", "property": "point defect", "of": {"defect": "Al on Ti's site"}, "method": {"name": "HSE06 supercell at one k-point, with the atoms held where r²SCAN left them after a search in PBEsol, and corrected for its size", "program": "VASP 6.6.1, with our DFT code for the band gap and the permittivities, and pydefect 0.10.1 for the correction", "known_error": "Only two deep acceptors' levels were checked, which were 0.06 and 0.13 eV deeper than measured."}, "notes": ["Charges from +3 to −1 were calculated, in a supercell of 90 atoms whose images lie 10.4 Å apart. There, at one mean-value k-point, away from Γ, VASP relaxed 15 defect structures with PBEsol, and then, with r²SCAN, the best at each charge that the defect held. A relaxation stops, often at its first step in the second functional, once it is predicted to gain under 4 meV more in the first or 8 meV in the second, and that gain is counted. One that runs out of steps may have up to 50 meV left. The size correction (after Kumagai and Oba) uses a static permittivity of 8.9 to 14.2 by axis.", "Only the nearest neighbours are listed, so longer bonds may be left out.", "In such a compound of Ti, HSE06's gap may be too wide as well as too narrow, and the levels' depths err with it.", "The remaining notes are on the crystal's structure and ground state.", "In a wide-gap oxide of Ti, V, Nb, Ta, Mo or W, the gap in r²SCAN is typically 0 to 15% below the measured edge of absorption, by our tests."], "caution": "Some of these results are doubtful; see the notes after them.", "structure": {"cell": {"a": 7.36, "b": 7.404, "c": 7.323, "beta": 119.47}, "sites": [["Mg", "2a", 0, 0, 0], ["Ti", "4e", 0.2665, 0.2225, 0.793], ["P", "4e", 0.2444, 0.6216, 0.9947], ["O", "4e", 0.0593, 0.7481, 0.4134], ["O", "4e", 0.2139, 0.0034, 0.3136], ["O", "4e", 0.2313, 0.1607, 1.0015], ["O", "4e", 0.2592, 0.5083, 0.1768], ["O", "4e", 0.443, 0.7336, 0.0716]], "relaxed_in": "r²SCAN", "starting_structure": "a calculated one from the Materials Project"}, "values": {"host_band_gap_eV": 5.07, "stable_charges": null, "transition_levels": [{"charges": "+2/0", "above_valence_band_eV": null, "below_conduction_band_eV": null}, {"charges": "0/-1", "above_valence_band_eV": 1.95, "below_conduction_band_eV": 3.12}]}, "ground_state": {"method": "r²SCAN", "program": "our DFT code", "energy_above_hull_meV_per_atom": 0, "magnetic_order": "none"}, "notes_on_the_results": {"notes": ["VASP then ran HSE06 on four of the defect's structures and on the perfect cell, with the atoms held. Those are the states that were stable in r²SCAN or might become so, and the hybrid hasn't tested any other charge. The valence-band top is the perfect cell's highest level, moved by r²SCAN's step from its k-point to the true top, and the gap of 5.1 eV is HSE06's by our DFT code.", "The study in r²SCAN has these doubts. The closed shell at a charge of +1 came out unstable beside a stable open one, from whose structure it wasn't started. So a lower form or spin of it may have been missed, and its energy and levels aren't settled. The hybrid ran only on its structures, so a level beside a charge of +1 isn't settled here either.", "As the Fermi level rises through the gap, the defect's charge seems to go from +2 to 0, then −1. (+2/0) isn't settled, and came out 0.48 eV above the valence-band top and 4.58 eV below the conduction-band bottom. It takes more than one electron at once (negative U), and there the charge +1 lies 0.43 eV higher. (0/−1) lies 1.95 eV above the valence-band top and 3.12 eV below the conduction-band bottom.", "Counting from the valence-band top, the study from r²SCAN's energies, in the same gap, has (+2/0) at 0.37 eV; (0/−1) at 1.87 eV. Not all of that study's levels are settled.", "At a charge of −1, it has 6 O at 1.82 to 2.08 Å, where Ti had 6 O at 1.73 to 2.20 Å. At a charge of 0, with one unpaired electron and 89% of the atoms' spin on one O, it has 6 O at 1.83 to 2.05 Å, where Ti had 5 O at 1.73 to 2.12 Å. At a charge of +2, with one unpaired electron and 66% of the atoms' spin on one O, it has 6 O at 1.75 to 2.10 Å, where Ti had 4 O at 1.73 to 2.09 Å, and lies 0.6 Å off the site, and one O atom has moved 1.7 Å off its site, and two O have formed a bond of 1.37 Å.", "At a charge of +2, HSE06 leaves a force of 1.5 eV/Å, net of any in the perfect cell, on an atom, so that state might gain up to some tenths of an eV by relaxing."]}, "run_times": {"this_property": ["Our DFT code, r²SCAN single point (30 atoms, 36 k-points): 15 s on 4 vCPUs (AMD EPYC).", "Our DFT code, HSE06 single point with band energies (30 atoms, 20 k-points, bands at 3 k-points): 1.8 min on 16 vCPUs (AMD EPYC).", "Our DFT code, r²SCAN single point with band energies (30 atoms, 64 k-points, bands at 4 k-points): 7 s on 16 vCPUs (AMD EPYC).", "Our DFT code, r²SCAN DFPT Γ-point phonons, permittivity and Born charges with their ground state (30 atoms, 36 k-points, further k-points of its own for the field's response): 82 s on 16 vCPUs (AMD EPYC).", "pydefect, finite-size charge corrections, 18 runs: 2 to 3 s each on 4 vCPUs (AMD EPYC), summing to 41 s.", "Its runs, timed or not, include those on the perfect crystal, and the semilocal search for the defect's structures."]}}